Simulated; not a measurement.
{"formula": "MgMnMo2N4", "space_group": "P2/c", "property": "refractive index and optical absorption", "method": {"name": "r²SCAN by independent particles, moved to HSE06's gap, without excitons, local fields, phonons or spin–orbit coupling", "program": "dft", "known_error": "We have no test on magnets, and in our tests on 54 other crystals with direct gaps over 1.2 eV, it missed the refractive index measured below the gap by 3% on average."}, "notes": ["In a magnet one shift for all transitions is crude, and those within an ion's own shell, which colour many such crystals, are missing.", "The onsets share the error of HSE06's gap. In our tests on 44 magnetic insulators of 3d metals, HSE06 missed the measured gap, mostly an edge of absorption, by 0.7 eV on average, and was usually too wide.", "The remaining notes are on the crystal's structure and ground state.", "r²SCAN can choose the wrong magnetic order, or give one to a crystal that really has none."], "caution": "Some of these results are doubtful; see the notes after them.", "structure": {"cell": {"a": 10.93, "b": 2.896, "c": 5.026, "beta": 90.03}, "sites": [["Mg", "2e", 0, 0.2499, 0.25], ["Mn", "2f", 0.5, 0.2094, 0.25], ["Mo", "4g", 0.248, 0.2503, 0.2504], ["N", "4g", 0.1283, 0.25, 0.5834], ["N", "4g", 0.3668, 0.2522, 0.5836]], "relaxed_in": "r²SCAN", "starting_structure": "a calculated one from the Open Quantum Materials Database"}, "values": {"refractive_index_at_long_wavelengths": 3.43, "electronic_permittivity": 11.7, "refractive_index_at_589_nm": 3.94, "refractive_index_at_589_nm_by_polarisation": {"nearly perpendicular to the bc plane": 3.54, "at 7° from c": 4.12, "along b": 4.13}, "birefringence_at_long_wavelengths": 0.475, "birefringence_at_589_nm": 0.589, "abbe_number": null, "onset_of_direct_absorption_at_1_per_μm_eV": 1.9, "onset_above_band_gap_eV": 0.45, "onset_of_direct_absorption_at_10_per_μm_eV": 2.57, "direct_absorption_at_589_nm_per_μm": 1.8, "efficiency_of_an_ideal_solar_cell_0.5_μm_thick_by_direct_absorption_percent": 17.0}, "ground_state": {"method": "r²SCAN", "program": "dft", "energy_above_hull_meV_per_atom": 51, "magnetic_order": "antiferromagnetic"}, "notes_on_the_results": {"notes": ["Every transition is moved up by 0.95 eV, which makes the least direct gap 1.89 eV, as in HSE06. The band gap in HSE06 is 1.45 eV, and without phonons nothing is absorbed between the two.", "The transition across r²SCAN's least direct gap is weak: its Kane energy 2|p|²/m is 0.20 eV, as a mean over polarisations. The first transition at that point whose mean Kane energy is 1 eV or more lies 1.58 eV higher.", "Some polarisation reaches 1 per μm at 1.89 eV, and at 2.18 eV all of them do, a spread of 0.29 eV. The first polarisation lies at 32° from c and the last along b, 90° apart.", "Up to 9 eV, the mean ε₂, smoothed by 0.1 eV, has peaks of 14 at 3.9 eV and 12 at 7.0 eV.", "Light of 589 nm lies above the direct gap, so the index there is the real part of a complex one, which we haven't tested and which can change fast with the wavelength. The mean index rises by 0.4986 from 656 to 486 nm, for an Abbe number of 5.9, which doesn't count, since the crystal absorbs at or near those wavelengths.", "Sunlight (AM1.5G) offers 30.7 mA/cm² above the band gap of 1.45 eV, of which a film 500 nm thick on a mirror, with no reflection at its front, absorbs 16.2 by direct transitions. With only the radiative loss of a perfect absorber with that gap, a film's efficiency would be 17.0%. With so indirect a gap a real film also absorbs with a phonon's help, as silicon does, and could be far more efficient.", "The remaining notes are on the crystal's structure and ground state.", "The crystal's relaxation began in space group P-3m1 with 8 atoms in the primitive cell, and didn't keep that symmetry.", "A non-collinear magnetic order, of which none was calculated, is likely to be lower.", "Without a U, the gap in r²SCAN of a compound with moments on an open d shell can be several times too narrow."]}, "run_times": {"this_property": ["HSE06 single point with band energies (32 atoms, 25 k-points, bands at 8 k-points, spin-polarised): 59 s on 16 vCPUs (AMD EPYC).", "r²SCAN single point with independent-particle optics (32 atoms, 192 k-points, 284 bands, k·p interpolation between the k-points, spin-polarised): 2.7 min on 16 vCPUs (AMD EPYC).", "r²SCAN single point with independent-particle optics (32 atoms, 192 k-points, 1 k-point for the optics, 99 empty bands, spin-polarised): 1.9 min on 16 vCPUs (AMD EPYC).", "Together these used 89 vCPU-minutes."]}}